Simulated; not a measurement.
{"formula": "Sr3CoRu2O9", "space_group": "P-3m1", "property": "magnetic ordering temperature, exchange couplings and magnons", "method": {"name": "r²SCAN linear response, with a classical Monte Carlo", "program": "The DFT code and UppASD 6.0.2"}, "notes": ["The spins are turned slightly, with all the electrons free to relax, and the energy is mapped on E = −Σ J e·e over pairs of unit vectors, so a positive J favours parallel spins.", "The magnons are from linear spin-wave theory without anisotropy.", "The response leaves out the U with which the crystal was relaxed.", "The Curie–Weiss temperature is much rougher than an ordering temperature, and can have the wrong sign where couplings compete.", "A coupling's neighbours are the number of such pairs that an atom of its first site has, on average.", "An element's sites are numbered as they come in the structure.", "The remaining notes are on the crystal's structure and ground state.", "r²SCAN+U can choose the wrong magnetic order, or give one to a crystal that really has none."], "caution": "The crystal's structure or ground state is in some doubt; see the notes after the results.", "values": {"neel_temperature_K": 322, "mean_field_temperature_K": 485, "curie_weiss_temperature_K": 180, "model_keeps_the_order": true, "magnon_bandwidth_meV": 163, "fastest_magnon_speed_km_per_s": 15, "mean_spins_with_what_they_induce_μB": {"Co": 3.07, "Ru": 2.73}, "chief_couplings": [{"pair": "Co–Ru", "distance_Å": 3.93, "neighbours": 6, "spins": "parallel", "J_meV": 24.4}, {"pair": "Co–Ru", "distance_Å": 5.59, "neighbours": 4, "spins": "opposed", "J_meV": 1.4}, {"pair": "Co–Ru", "distance_Å": 5.59, "neighbours": 2, "spins": "opposed", "J_meV": 0.9}, {"pair": "Ru–Ru", "distance_Å": 3.96, "neighbours": 3, "spins": "opposed", "J_meV": -24.1}, {"pair": "Ru–Ru", "distance_Å": 5.54, "neighbours": 2, "spins": "parallel", "J_meV": -3.2}, {"pair": "Ru–Ru", "distance_Å": 5.54, "neighbours": 1, "spins": "parallel", "J_meV": -2.1}, {"pair": "Ru–Ru", "distance_Å": 7.85, "neighbours": 3, "spins": "parallel", "J_meV": -1.7}, {"pair": "Co–Co", "distance_Å": 5.57, "neighbours": 6, "spins": "parallel", "J_meV": -2.7}]}, "structure": {"cell": {"a": 5.566, "c": 6.826}, "sites": [["Sr", "1a", 0, 0, 0], ["Sr", "2d", "1/3", "2/3", 0.3393], ["Co", "1b", 0, 0, 0.5], ["Ru", "2d", "1/3", "2/3", 0.8303], ["O", "3e", 0.5, 0, 0], ["O", "6i", 0.171, 0.829, 0.6729]], "relaxed_in": "r²SCAN+U (U = 2.3 eV on Co)", "starting_structure": "a calculated one from the Alexandria database"}, "ground_state": {"method": "r²SCAN+U", "program": "dft", "energy_above_hull_meV_per_atom": 0, "magnetic_order": "antiferromagnetic"}, "notes_on_the_results": {"notes": ["In this calculation it is an insulator, with a gap of 0.27 eV. That is judged on a k-mesh, between whose points so narrow a gap may close. The moment on O2 (0.23 μB) counts as induced, and not as a spin. Induced moments are by Hirshfeld's partitioning.", "All of one atom's couplings add up to: Co +124, Ru +126 meV. In such a sum each counts as positive where it favours this order. The model fades them out between 7 and 14 Å, and each sum is of the faded ones, though the chief couplings are given whole. In the model, parallel spins lie 43 meV per spin above this order, with the structure held.", "In the model this order is stable against every small turn, so no spiral, canting or other order lies lower.", "The response is on a k-mesh of 72 points, with a smearing of 0.05 eV.", "Moments on 4d and 5d elements, here Ru, often shrink when they're turned far, which this model leaves out.", "With the same couplings, quantum spins that all had one S would have mean-field and Curie–Weiss temperatures (S + 1)/S times as large as these classical ones. But the model's moments differ in size, and if the real spins do too, no such factor holds.", "The remaining notes are on the crystal's structure and ground state.", "The crystal has moments on Ru, which has no U, and in our tests on such compounds the gap in r²SCAN+U was typically a third of HSE06's.", "The ground state leaves out spin–orbit coupling, which is strong on Ru, and can change or remove the moments, and with them the order and any gap."]}, "run_times": {"this_property": ["r²SCAN single point (30 atoms, 50 k-points, spin-polarised, light settings): 23 s on 16 vCPUs (AMD EPYC).", "r²SCAN single point with exchange couplings (30 atoms, 72 k-points, spin-polarised): 16 min on 16 vCPUs (Intel Xeon).", "UppASD, classical Heisenberg Monte Carlo temperature scan with the model's ground state and spin waves (6 spins and 534 couplings per cell, supercells of some thousands of spins): 3.1 min on 2 vCPUs (AMD EPYC).", "Together these used 4.4 vCPU-hours."]}}